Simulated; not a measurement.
{"formula": "La2CrSbO7", "space_group": "Imma", "property": "lattice thermal conductivity", "of": {"temperature_K": 600}, "method": {"name": "the phonons' Boltzmann equation with three-phonon, four-phonon and isotope scattering but none by spins, and wave-like tunnelling between branches, on forces from r²SCAN+U", "program": "The DFT code, phono3py 4.13 and FourPhonon 1.3, with our own scripts for the force constants", "known_error": "In our test of r²SCAN near 300 K on 7 crystals with such strongly damped phonons, it was typically a factor of 1.4 from the measured value, and mostly too low. None of those was a metal or a magnet, or held hydrogen."}, "notes": ["The crystal is taken as perfectly ordered, and any mixing of its elements on one kind of site, as in a solid solution, would usually lower the conductivity, and greatly if their masses differ widely.", "The conductivity is a mean over directions, for the perfect lattice as it is at 0 K, whether or not that survives to this temperature.", "The force constants were fitted to the forces in 64 randomly displaced supercells, with Born charges found by perturbation theory with PBEsol+U, on the crystal as relaxed in that, with a U of 2.8 eV on Cr.", "The forces are those of the ferromagnetic state that was calculated, at 0 K. Heat that the spins carry is left out, and so is their scattering of phonons. That scattering would lower the lattice's part, above all where the spins are disordered. In our test at 300 K, MnF₂, MnO and MnTe, and NiO and Fe₂O₃ with a U, came out at 0.7 to 1.4 times their measured conductivities, but Cr₂O₃ at 3.4 times.", "The strongest bonds set the cubic forces' share, which says little of a loosely held atom.", "The carriers' medians are weighted by the heat that each mode carries, and that of the free path needn't be the product of the other two. These medians follow whichever modes still carry the heat, so more scattering can raise them.", "Branches are counted from the lowest at each wavevector.", "The phonons' mesh has 250 wavevectors, and a listed mode's share of the heat is that of all its equivalent wavevectors together. The modes nearest Γ also stand for the longer waves that the mesh misses, so their shares, and those of the lowest frequencies, depend on the mesh. The four-phonon rates are sampled at random, so the lifetime and share of a mode that is scattered mostly that way can be far off.", "Tunnelling between branches is in the conductivity, and is left out of the shares of the heat and of the medians.", "An element's sites are numbered in the order in which the structure lists them.", "The heat capacity and the diffusivity too are the vibrations' alone.", "Wavevectors q are in the reciprocal axes of the conventional cell.", "The values leave out spin–orbit coupling.", "The remaining notes are on the crystal's structure and ground state.", "In our tests on oxides, the gap in r²SCAN with a U missed measured ones by 0.5 eV on average, and was about as often too wide as too narrow.", "r²SCAN+U can choose the wrong magnetic order, or give one to a crystal that really has none."], "caution": "Some of these results are doubtful; see the notes after them.", "structure": {"cell": {"a": 7.464, "b": 7.478, "c": 10.488}, "sites": [["La", "4a", 0, 0, 0], ["La", "4c", 0.25, 0.25, 0.25], ["Cr", "4d", 0.25, 0.25, 0.75], ["Sb", "4b", 0, 0, 0.5], ["O", "4e", 0, 0.25, 0.1276], ["O", "4e", 0, 0.25, 0.4263], ["O", "4e", 0, 0.25, 0.8315], ["O", "16j", 0.1956, 0.0454, 0.6248]], "relaxed_in": "r²SCAN+U (U = 1 eV on Cr)", "starting_structure": "a guess, made by putting other elements into another crystal's structure, and relaxing or resizing it with learned potentials"}, "values": {"conductivity_W_per_m_K": 2.2, "conductivity_by_axis_W_per_m_K": {"a": 2.0, "b": 2.5, "c": 2.3}, "isotopically_pure_conductivity_W_per_m_K": 2.2, "conductivity_in_100_nm_grains_W_per_m_K": 1.9, "conductivity_by_axis_within_one_100_nm_grain_W_per_m_K": {"a": 1.8, "b": 2.1, "c": 1.8}, "frequency_below_which_heat_is_carried_in_100_nm_grains_cm-1": {"50%": 74, "90%": 278}, "percent_of_heat_by_the_lowest_three_branches_in_100_nm_grains": 38, "lattice_thermal_diffusivity_mm2_per_s": 0.77, "isochoric_heat_capacity_MJ_per_m3_K": 2.91, "heat_carriers": {"median_free_path_nm": 12, "median_speed_km_per_s": 3.2, "median_lifetime_ps": 3.2, "percent_of_heat_capacity_that_carries_half_the_heat": 0.53}, "frequency_below_which_heat_is_carried_cm-1": {"50%": 68, "90%": 237}, "percent_of_heat_by_frequency_cm-1": {"0 to 50": 28, "50 to 100": 43, "100 to 150": 10, "150 to 200": 5, "200 to 250": 4, "250 to 300": 2, "300 to 350": 1, "350 to 400": 1, "over 400": 5}, "percent_of_heat_by_branch": {"1": 7, "2": 24, "3": 9, "4": 18, "5": 11, "6": 4, "7 to 66": 28}, "modes_that_carry_the_most_heat": [{"branch": 4, "at": "q = (0, 0, 1/5)", "equivalent_wavevectors": 2, "frequency_cm-1": 41, "speed_km_per_s": 6.3, "lifetime_ps": 18, "percent_of_heat": 6.5}, {"branch": 4, "at": "q = (0, 1/5, 0)", "equivalent_wavevectors": 2, "frequency_cm-1": 60, "speed_km_per_s": 6.4, "lifetime_ps": 8.4, "percent_of_heat": 4.9}, {"branch": 2, "at": "q = (0, 1/5, 1/5)", "equivalent_wavevectors": 4, "frequency_cm-1": 38, "speed_km_per_s": 3.3, "lifetime_ps": 16, "percent_of_heat": 4.0}, {"branch": 5, "at": "q = (1/5, 1/5, 0)", "equivalent_wavevectors": 4, "frequency_cm-1": 80, "speed_km_per_s": 5.7, "lifetime_ps": 5.0, "percent_of_heat": 3.8}, {"branch": 2, "at": "q = (0, 0, 1/5)", "equivalent_wavevectors": 2, "frequency_cm-1": 25, "speed_km_per_s": 3.8, "lifetime_ps": 29, "percent_of_heat": 3.7}, {"branch": 4, "at": "q = (1/5, 0, 0)", "equivalent_wavevectors": 2, "frequency_cm-1": 60, "speed_km_per_s": 6.4, "lifetime_ps": 5.8, "percent_of_heat": 3.5}, {"branch": 2, "at": "q = (1/5, 0, 1/5)", "equivalent_wavevectors": 4, "frequency_cm-1": 38, "speed_km_per_s": 3.2, "lifetime_ps": 12, "percent_of_heat": 2.9}, {"branch": 5, "at": "q = (1/5, 0, 1/5)", "equivalent_wavevectors": 4, "frequency_cm-1": 74, "speed_km_per_s": 6.2, "lifetime_ps": 3.2, "percent_of_heat": 2.8}], "heat_capacity_weighted_anharmonic_linewidth_percent_of_frequency": 5.4, "cubic_forces_at_classical_thermal_displacements_percent_of_harmonic": 19, "four_phonon_percent_of_heat_carrying_phonons_scattering": 17, "tunnelling_percent_of_conductivity": 27}, "ground_state": {"method": "r²SCAN+U", "program": "dft", "energy_above_hull_meV_per_atom": 30, "magnetic_order": "ferromagnetic", "kind_of_order_is_decided_in_this_method": false}, "notes_on_the_results": {"notes": ["The conductivity would be 22% higher without four-phonon scattering, and unchanged in the relaxation-time approximation.", "Our own correction for the longest sound waves, which phono3py's mesh samples poorly, gives 12% of the conductivity.", "The grains' walls are taken to scatter every phonon. The conductivity in grains includes 0.60 W/(m K) of tunnelling, which was calculated again with the walls' scattering added to the modes' widths. The values by axis within one grain include tunnelling.", "Tunnelling isn't calculated again for the mean values without four-phonon scattering and with one isotope of each element, but is held at 0.60 W/(m K).", "By the fitted force constants, the lowest optical mode at Γ is 27 cm⁻¹, with 98% of its kinetic energy on La (79% on La1 and 19% on La2); and the lowest mode of the waves that double the cell, at q = (1/2, 0, 1/2), is 35 cm⁻¹, with 99% of its kinetic energy on La (90% on La1). Under 40 cm⁻¹ the fit can be off by tens of cm⁻¹, and can hide a weak instability. A mode can be low because its atoms are heavy, so these shares needn't show which atom is held most loosely.", "At 600 K its phonons are strongly damped. Heat then also shifts their frequencies, which is left out, and can change the value by a third or more.", "A separate calculation of its harmonic spectrum, by frozen waves, found no imaginary mode at its own wavevectors.", "The remaining notes are on the crystal's structure and ground state.", "The magnetic order is undecided, since the lowest states are too close to rank with confidence.", "The gap depends on the order: in r²SCAN+U and on the same k-points, another state, with opposed spins and no net moment, has a gap that is 0.15 eV wider."]}, "run_times": {"this_property": ["Drawing of randomly displaced supercells: 3 s on 4 vCPUs (AMD EPYC).", "r²SCAN+U single point, 68 runs (spin-polarised): from 31 s (66 atoms, 9 k-points) to 2.1 min (110 atoms, 12 k-points) on 16 vCPUs, summing to 65 min.", "PBEsol+U single point, 2 runs (22 atoms, spin-polarised): 13 s (3×3×3 k-mesh) and 31 s (5×5×5 k-mesh) on 4 vCPUs (AMD EPYC).", "PBEsol+U relaxation (22 atoms, 3×3×3 k-mesh, spin-polarised, 6 steps): 14 s on 16 vCPUs (AMD EPYC).", "PBEsol+U single point with band energies, 2 runs (22 atoms, 5×5×5 k-mesh, spin-polarised): 20 s (bands at 23 k-points) and 24 s (bands at 55 k-points) on 16 vCPUs (AMD EPYC).", "PBEsol+U DFPT permittivity and Born charges with their ground state (22 atoms, 4×4×4 k-mesh, further k-points of its own for the field's response, spin-polarised): 63 s on 16 vCPUs (AMD EPYC).", "phono3py and FourPhonon, phonon Boltzmann transport with three-phonon scattering and randomly sampled four-phonon processes, after a fit of force constants to given forces (22 atoms, 250 three-phonon q-points): 4.6 min on 16 vCPUs (AMD EPYC).", "Together these used 19 vCPU-hours."]}}